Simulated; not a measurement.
{"series": "Ions by the loss of X from PtX2, in the gas", "what_changes": "the ligand X", "about": "These values are gathered from the members' own records, and the series may have further members that aren't given here. A pair of members is compared in the methods that have both. The methods disagree on it if two put it in opposite orders, each by more than any stated margin, and it's otherwise too close to tell if one is within that margin. Signs are counted likewise. A percentage is null where the mean size is within the margin. Agreement between methods doesn't show that they're right.", "quantities": [{"quantity": "the threshold at 0 K of dissociative attachment, with the electron on what is lost, in eV", "methods_and_checks": ["A threshold is the least energy that an electron has to bring for the parts at rest, with no barrier or resonance calculated, and a negative one means that the step gives out energy. Single points in PySCF, in a triple-zeta basis with diffuse functions (quadruple zeta for CCSD(T)), on ωB97X-D3(BJ) structures, with a shared spin–orbit shift and, unless the value is vertical, zero-point energy. A member may never have been made. Each ion has the lowest form that any start reached. Other isomers weren't searched for, and may lie lower. Thresholds of attachment aren't checked against measurements."], "members": [{"member": "e⁻ + PtCp2 → PtCp + Cp⁻ (X = Cp)", "ωB97M-V": 1.71, "PBE0-D3(BJ)": 1.64, "r²SCAN-D4": 1.57, "B2GP-PLYP-D3(BJ)": 1.89}, {"member": "e⁻ + Pt(allyl)2 → Pt(allyl) + allyl⁻ (X = allyl, allyl)", "ωB97M-V": 3.58, "PBE0-D3(BJ)": 3.61, "r²SCAN-D4": 3.53, "B2GP-PLYP-D3(BJ)": 3.71, "CCSD(T)": 3.63}, {"member": "e⁻ + PtH2 → PtH + H⁻ (X = H)", "note": "The spin–orbit shift, which is only rough for a transition metal's ions, is 0.39 eV for this value.", "ωB97M-V": 2.1, "PBE0-D3(BJ)": 2.34, "r²SCAN-D4": 2.52, "B2GP-PLYP-D3(BJ)": 2.48, "CCSD(T)": 2.41}, {"member": "e⁻ + PtMe2 → PtMe + CH3⁻ (X = Me)", "note": "The spin–orbit shift, which is only rough for a transition metal's ions, is 0.31 eV for this value.", "ωB97M-V": 2.48, "PBE0-D3(BJ)": 2.74, "r²SCAN-D4": 2.94, "B2GP-PLYP-D3(BJ)": 2.82, "CCSD(T)": 2.73}, {"member": "e⁻ + PtF2 → PtF + F⁻ (X = F)", "ωB97M-V": 1.03, "PBE0-D3(BJ)": 1.29, "r²SCAN-D4": 1.81, "B2GP-PLYP-D3(BJ)": 1.1, "CCSD(T)": 1.25}, {"member": "e⁻ + PtCl2 → PtCl + Cl⁻ (X = Cl)", "ωB97M-V": -0.25, "PBE0-D3(BJ)": 0.13, "r²SCAN-D4": 0.57, "B2GP-PLYP-D3(BJ)": -0.02, "CCSD(T)": 0.03}, {"member": "e⁻ + PtBr2 → PtBr + Br⁻ (X = Br)", "ωB97M-V": -0.48, "PBE0-D3(BJ)": -0.07, "r²SCAN-D4": 0.36, "B2GP-PLYP-D3(BJ)": -0.18, "CCSD(T)": -0.18}, {"member": "e⁻ + PtI2 → PtI + I⁻ (X = I)", "note": "ωB97M-V is 0.40 eV from CCSD(T) for this value, so the main value is unsure.", "ωB97M-V": -0.77, "PBE0-D3(BJ)": -0.28, "r²SCAN-D4": 0.13, "B2GP-PLYP-D3(BJ)": -0.31, "CCSD(T)": -0.37}, {"member": "e⁻ + Pt(OH)2 → Pt(OH) + OH⁻ (X = OH, hydroxo)", "note": "The singlet of Pt(OH)2 lies too close to its triplet to be sure of its spin.", "ωB97M-V": 1.78, "PBE0-D3(BJ)": 1.93, "r²SCAN-D4": 2.07, "B2GP-PLYP-D3(BJ)": 1.71, "CCSD(T)": 1.67}, {"member": "e⁻ + Pt(O2CH)2 → Pt(O2CH) + O2CH⁻ (X = O2CH, formato)", "ωB97M-V": 1.15, "PBE0-D3(BJ)": 1.24, "r²SCAN-D4": 1.47, "B2GP-PLYP-D3(BJ)": 1.24, "CCSD(T)": 1.35}, {"member": "e⁻ + Pt(OAc)2 → Pt(OAc) + OAc⁻ (X = OAc, acetato)", "ωB97M-V": 1.53, "PBE0-D3(BJ)": 1.65, "r²SCAN-D4": 1.87, "B2GP-PLYP-D3(BJ)": 1.64}, {"member": "e⁻ + Pt(acac)2 → Pt(acac) + acac⁻ (X = acac, acetylacetonato)", "ωB97M-V": 2.03, "PBE0-D3(BJ)": 2.15, "r²SCAN-D4": 2.33, "B2GP-PLYP-D3(BJ)": 2.22}], "agreement": {"margin": 0.05, "all methods": {"on_each_member's_sign": {"agree": 9, "disagree": 3}, "on_each_pair's_order": {"agree": 62, "disagree": 4}}, "PBE0-D3(BJ) against ωB97M-V": {"on_each_member's_sign": {"agree": 11, "disagree": 1}, "on_each_pair's_order": {"agree": 64, "disagree": 0, "too_close_to_tell": 2}, "mean_difference": 0.207, "mean_absolute_difference_as_percent_of_the_mean_size": 13.9, "mean_absolute_difference_in_changes_between_members_as_percent_of_their_mean_size": 13.1}, "r²SCAN-D4 against ωB97M-V": {"on_each_member's_sign": {"agree": 9, "disagree": 3}, "on_each_pair's_order": {"agree": 63, "disagree": 3}, "mean_difference": 0.44, "mean_absolute_difference_as_percent_of_the_mean_size": 30.0, "mean_absolute_difference_in_changes_between_members_as_percent_of_their_mean_size": 26.6}, "B2GP-PLYP-D3(BJ) against ωB97M-V": {"on_each_member's_sign": {"agree": 11, "disagree": 0, "too_close_to_tell": 1}, "on_each_pair's_order": {"agree": 65, "disagree": 1}, "mean_difference": 0.201, "mean_absolute_difference_as_percent_of_the_mean_size": 13.5, "mean_absolute_difference_in_changes_between_members_as_percent_of_their_mean_size": 11.9}, "CCSD(T) against ωB97M-V": {"on_each_member's_sign": {"agree": 8, "disagree": 0, "too_close_to_tell": 1}, "on_each_pair's_order": {"agree": 36, "disagree": 0}, "mean_difference": 0.211, "mean_absolute_difference_as_percent_of_the_mean_size": 15.6, "mean_absolute_difference_in_changes_between_members_as_percent_of_their_mean_size": 9.7}}}, {"quantity": "the threshold at 0 K of dissociative ionisation, in eV", "methods_and_checks": ["A threshold is the least energy that an electron has to bring for the parts at rest, with no barrier or resonance calculated, and a negative one means that the step gives out energy. Single points in PySCF, in a triple-zeta basis with diffuse functions (quadruple zeta for CCSD(T)), on ωB97X-D3(BJ) structures, with a shared spin–orbit shift and, unless the value is vertical, zero-point energy. A member may never have been made. Each ion has the lowest form that any start reached. Other isomers weren't searched for, and may lie lower. The check that follows covers only the members that are marked as within it. On 16 measured thresholds of dissociative ionisation (of halomethanes, three hydrides and three carbonyls), ωB97M-V is off by a mean of 0.25 eV (2.1%), which passes the limit of 3% that was set beforehand, as do its trends."], "members": [{"member": "e⁻ + PtCp2 → PtCp⁺ + Cp + 2 e⁻ (X = Cp)", "note": "The triplet of PtCp⁺ lies too close to its singlet to be sure of its spin.", "ωB97M-V": 10.43, "PBE0-D3(BJ)": 10.5, "r²SCAN-D4": 10.53, "B2GP-PLYP-D3(BJ)": 10.68}, {"member": "e⁻ + PtH2 → PtH⁺ + H + 2 e⁻ (X = H)", "note": "In ωB97M-V, PtH⁺ is a mixture of spins (⟨S²⟩ is 0.37, against 0.00 for a pure singlet), and no energy is corrected for that.", "ωB97M-V": 12.18, "PBE0-D3(BJ)": 12.37, "r²SCAN-D4": 12.66, "B2GP-PLYP-D3(BJ)": 12.45, "CCSD(T)": 12.52}, {"member": "e⁻ + PtMe2 → PtMe⁺ + CH3 + 2 e⁻ (X = Me)", "note": "In ωB97M-V, PtMe⁺ is a mixture of spins (⟨S²⟩ is 0.34, against 0.00 for a pure singlet), and no energy is corrected for that. The run of PtMe⁺ with spin–orbit coupling didn't converge in its own spin, so its values lack that shift.", "ωB97M-V": 11.54, "PBE0-D3(BJ)": 11.78, "r²SCAN-D4": 11.92, "B2GP-PLYP-D3(BJ)": 11.91, "CCSD(T)": 11.88}, {"member": "e⁻ + PtF2 → PtF⁺ + F + 2 e⁻ (X = F)", "note": "The singlet of PtF⁺ lies too close to its triplet to be sure of its spin.", "ωB97M-V": 14.23, "PBE0-D3(BJ)": 14.36, "r²SCAN-D4": 14.89, "B2GP-PLYP-D3(BJ)": 14.4, "CCSD(T)": 14.49}, {"member": "e⁻ + PtCl2 → PtCl⁺ + Cl + 2 e⁻ (X = Cl)", "ωB97M-V": 12.9, "PBE0-D3(BJ)": 13.12, "r²SCAN-D4": 13.49, "B2GP-PLYP-D3(BJ)": 13.03, "CCSD(T)": 13.11}, {"member": "e⁻ + PtBr2 → PtBr⁺ + Br + 2 e⁻ (X = Br)", "ωB97M-V": 12.09, "PBE0-D3(BJ)": 12.44, "r²SCAN-D4": 12.8, "B2GP-PLYP-D3(BJ)": 12.37, "CCSD(T)": 12.4}, {"member": "e⁻ + PtI2 → PtI⁺ + I + 2 e⁻ (X = I)", "note": "ωB97M-V is 0.38 eV from CCSD(T) for this value, so the main value is unsure. The spin–orbit shift, which is only rough for a transition metal's ions, is 0.47 eV for this value.", "ωB97M-V": 10.95, "PBE0-D3(BJ)": 11.42, "r²SCAN-D4": 11.72, "B2GP-PLYP-D3(BJ)": 11.41, "CCSD(T)": 11.33}, {"member": "e⁻ + Pt(OH)2 → Pt(OH)⁺ + OH + 2 e⁻ (X = OH, hydroxo)", "note": "The singlet of Pt(OH)2 lies too close to its triplet to be sure of its spin.", "ωB97M-V": 12.56, "PBE0-D3(BJ)": 12.65, "r²SCAN-D4": 13.0, "B2GP-PLYP-D3(BJ)": 12.72, "CCSD(T)": 12.78}, {"member": "e⁻ + Pt(O2CH)2 → Pt(O2CH)⁺ + O2CH + 2 e⁻ (X = O2CH, formato)", "ωB97M-V": 13.2, "PBE0-D3(BJ)": 13.11, "r²SCAN-D4": 13.17, "B2GP-PLYP-D3(BJ)": 13.38, "CCSD(T)": 13.38}, {"member": "e⁻ + Pt(OAc)2 → Pt(OAc)⁺ + OAc + 2 e⁻ (X = OAc, acetato)", "ωB97M-V": 12.83, "PBE0-D3(BJ)": 12.67, "r²SCAN-D4": 12.69, "B2GP-PLYP-D3(BJ)": 12.82}, {"member": "e⁻ + Pt(acac)2 → Pt(acac)⁺ + acac + 2 e⁻ (X = acac, acetylacetonato)", "ωB97M-V": 11.8, "PBE0-D3(BJ)": 11.77, "r²SCAN-D4": 11.86, "B2GP-PLYP-D3(BJ)": 12.02}], "agreement": {"margin": 0.05, "all methods": {"on_each_member's_sign": {"agree": 11, "disagree": 0}, "on_each_pair's_order": {"agree": 49, "disagree": 5, "too_close_to_tell": 1}}, "PBE0-D3(BJ) against ωB97M-V": {"on_each_member's_sign": {"agree": 11, "disagree": 0}, "on_each_pair's_order": {"agree": 51, "disagree": 1, "too_close_to_tell": 3}, "mean_difference": 0.135, "mean_absolute_difference_as_percent_of_the_mean_size": 1.5, "mean_absolute_difference_in_changes_between_members_as_percent_of_their_mean_size": 17.7}, "r²SCAN-D4 against ωB97M-V": {"on_each_member's_sign": {"agree": 11, "disagree": 0}, "on_each_pair's_order": {"agree": 49, "disagree": 5, "too_close_to_tell": 1}, "mean_difference": 0.365, "mean_absolute_difference_as_percent_of_the_mean_size": 3.2, "mean_absolute_difference_in_changes_between_members_as_percent_of_their_mean_size": 30.0}, "B2GP-PLYP-D3(BJ) against ωB97M-V": {"on_each_member's_sign": {"agree": 11, "disagree": 0}, "on_each_pair's_order": {"agree": 55, "disagree": 0}, "mean_difference": 0.225, "mean_absolute_difference_as_percent_of_the_mean_size": 1.9, "mean_absolute_difference_in_changes_between_members_as_percent_of_their_mean_size": 11.4}, "CCSD(T) against ωB97M-V": {"on_each_member's_sign": {"agree": 8, "disagree": 0}, "on_each_pair's_order": {"agree": 28, "disagree": 0}, "mean_difference": 0.28, "mean_absolute_difference_as_percent_of_the_mean_size": 2.2, "mean_absolute_difference_in_changes_between_members_as_percent_of_their_mean_size": 7.2}}}, {"quantity": "the threshold at 0 K of dissociative attachment, with the electron on what remains, in eV", "methods_and_checks": ["A threshold is the least energy that an electron has to bring for the parts at rest, with no barrier or resonance calculated, and a negative one means that the step gives out energy. Single points in PySCF, in a triple-zeta basis with diffuse functions (quadruple zeta for CCSD(T)), on ωB97X-D3(BJ) structures, with a shared spin–orbit shift and, unless the value is vertical, zero-point energy. A member may never have been made. Each ion has the lowest form that any start reached. Other isomers weren't searched for, and may lie lower. Thresholds of attachment aren't checked against measurements."], "members": [{"member": "e⁻ + PtCp2 → PtCp⁻ + Cp (X = Cp)", "ωB97M-V": 2.05, "PBE0-D3(BJ)": 1.97, "r²SCAN-D4": 1.85, "B2GP-PLYP-D3(BJ)": 2.09}, {"member": "e⁻ + PtH2 → PtH⁻ + H (X = H)", "ωB97M-V": 1.77, "PBE0-D3(BJ)": 1.63, "r²SCAN-D4": 1.7, "B2GP-PLYP-D3(BJ)": 1.53, "CCSD(T)": 1.58}, {"member": "e⁻ + PtMe2 → PtMe⁻ + CH3 (X = Me)", "ωB97M-V": 1.32, "PBE0-D3(BJ)": 1.28, "r²SCAN-D4": 1.19, "B2GP-PLYP-D3(BJ)": 1.19, "CCSD(T)": 1.12}, {"member": "e⁻ + PtF2 → PtF⁻ + F (X = F)", "ωB97M-V": 2.31, "PBE0-D3(BJ)": 2.29, "r²SCAN-D4": 2.57, "B2GP-PLYP-D3(BJ)": 2.07, "CCSD(T)": 2.09}, {"member": "e⁻ + PtCl2 → PtCl⁻ + Cl (X = Cl)", "ωB97M-V": 1.31, "PBE0-D3(BJ)": 1.48, "r²SCAN-D4": 1.77, "B2GP-PLYP-D3(BJ)": 1.11, "CCSD(T)": 1.14}, {"member": "e⁻ + PtBr2 → PtBr⁻ + Br (X = Br)", "ωB97M-V": 0.72, "PBE0-D3(BJ)": 1.03, "r²SCAN-D4": 1.34, "B2GP-PLYP-D3(BJ)": 0.69, "CCSD(T)": 0.67}, {"member": "e⁻ + PtI2 → PtI⁻ + I (X = I)", "ωB97M-V": 0.08, "PBE0-D3(BJ)": 0.51, "r²SCAN-D4": 0.8, "B2GP-PLYP-D3(BJ)": 0.25, "CCSD(T)": 0.16}, {"member": "e⁻ + Pt(OH)2 → Pt(OH)⁻ + OH (X = OH, hydroxo)", "note": "The singlet of Pt(OH)2 lies too close to its triplet to be sure of its spin.", "ωB97M-V": 1.79, "PBE0-D3(BJ)": 1.77, "r²SCAN-D4": 1.93, "B2GP-PLYP-D3(BJ)": 1.54, "CCSD(T)": 1.5}, {"member": "e⁻ + Pt(O2CH)2 → Pt(O2CH)⁻ (rearranged) + O2CH (X = O2CH, formato)", "note": "Pt(O2CH)⁻ has 1 stretched or broken Pt–O bond (4.02 Å). So this value isn't comparable with an intact ion's.", "ωB97M-V": 2.56, "PBE0-D3(BJ)": 2.34, "r²SCAN-D4": 2.34, "B2GP-PLYP-D3(BJ)": 2.41, "CCSD(T)": 2.5}, {"member": "e⁻ + Pt(OAc)2 → Pt(OAc)⁻ (rearranged) + OAc (X = OAc, acetato)", "note": "Pt(OAc)⁻ has 1 stretched or broken Pt–O bond (4.05 Å). So this value isn't comparable with an intact ion's.", "ωB97M-V": 2.82, "PBE0-D3(BJ)": 2.59, "r²SCAN-D4": 2.56, "B2GP-PLYP-D3(BJ)": 2.51}, {"member": "e⁻ + Pt(acac)2 → Pt(acac)⁻ + acac (X = acac, acetylacetonato)", "ωB97M-V": 3.65, "PBE0-D3(BJ)": 3.69, "r²SCAN-D4": 3.7, "B2GP-PLYP-D3(BJ)": 3.85}], "agreement": {"margin": 0.05, "all methods": {"on_each_member's_sign": {"agree": 11, "disagree": 0}, "on_each_pair's_order": {"agree": 47, "disagree": 6, "too_close_to_tell": 2}}, "PBE0-D3(BJ) against ωB97M-V": {"on_each_member's_sign": {"agree": 11, "disagree": 0}, "on_each_pair's_order": {"agree": 52, "disagree": 0, "too_close_to_tell": 3}, "mean_difference": 0.0182, "mean_absolute_difference_as_percent_of_the_mean_size": 8.3, "mean_absolute_difference_in_changes_between_members_as_percent_of_their_mean_size": 20.5}, "r²SCAN-D4 against ωB97M-V": {"on_each_member's_sign": {"agree": 11, "disagree": 0}, "on_each_pair's_order": {"agree": 48, "disagree": 4, "too_close_to_tell": 3}, "mean_difference": 0.125, "mean_absolute_difference_as_percent_of_the_mean_size": 15.4, "mean_absolute_difference_in_changes_between_members_as_percent_of_their_mean_size": 34.8}, "B2GP-PLYP-D3(BJ) against ωB97M-V": {"on_each_member's_sign": {"agree": 11, "disagree": 0}, "on_each_pair's_order": {"agree": 52, "disagree": 0, "too_close_to_tell": 3}, "mean_difference": -0.104, "mean_absolute_difference_as_percent_of_the_mean_size": 9.6, "mean_absolute_difference_in_changes_between_members_as_percent_of_their_mean_size": 17.2}, "CCSD(T) against ωB97M-V": {"on_each_member's_sign": {"agree": 8, "disagree": 0}, "on_each_pair's_order": {"agree": 26, "disagree": 0, "too_close_to_tell": 2}, "mean_difference": -0.138, "mean_absolute_difference_as_percent_of_the_mean_size": 10.6, "mean_absolute_difference_in_changes_between_members_as_percent_of_their_mean_size": 14.3}}}]}